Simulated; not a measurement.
{"formula": "Ga4SiO8", "space_group": "C2/m", "property": "refractive index and optical absorption", "method": {"name": "r²SCAN by independent particles, moved to HSE06's gap, without excitons, local fields, phonons or spin–orbit coupling", "program": "dft", "known_error": "In our tests on 54 crystals with direct gaps over 1.2 eV, it missed the refractive index measured below the gap by 3% on average, while Abbe numbers were about a quarter too high, and absorption near the edge was often only half the measured."}, "notes": ["The remaining notes are on the crystal's structure and ground state.", "The gap in r²SCAN is typically 20 to 30% too narrow, by our tests."], "values": {"refractive_index_at_long_wavelengths": 1.8, "electronic_permittivity": 3.24, "refractive_index_at_589_nm": 1.82, "refractive_index_at_589_nm_by_polarisation": {"at 59° from a": 1.8, "at 23° from c": 1.83, "along b": 1.84}, "birefringence_at_long_wavelengths": 0.044, "birefringence_at_589_nm": 0.044, "abbe_number": 54, "onset_of_direct_absorption_at_1_per_μm_eV": 5.33, "onset_above_band_gap_eV": 0.73, "onset_of_direct_absorption_at_10_per_μm_eV": 5.89, "direct_absorption_at_589_nm_per_μm": 0, "efficiency_of_an_ideal_solar_cell_0.5_μm_thick_by_direct_absorption_percent": 0.0}, "structure": {"cell": {"a": 12.292, "b": 2.942, "c": 9.312, "beta": 126.21}, "sites": [["Ga", "4i", 0.2434, 0, 0.6433], ["Ga", "4i", 0.461, 0, 0.2772], ["Si", "2a", 0, 0, 0], ["O", "4i", 0.1157, 0, 0.7032], ["O", "4i", 0.1522, 0, 0.2067], ["O", "4i", 0.3544, 0, 0.5367], ["O", "4i", 0.4447, 0, 0.068]], "relaxed_in": "r²SCAN", "starting_structure": "a calculated one from the Alexandria database"}, "ground_state": {"method": "r²SCAN", "program": "dft", "energy_above_hull_meV_per_atom": 65, "magnetic_order": "none"}, "notes_on_the_results": {"notes": ["Every transition is moved up by 1.19 eV, which makes the least direct gap 4.62 eV, as in HSE06. That is also its band gap, to within 0.02 eV.", "The transition across r²SCAN's least direct gap, at Γ, is forbidden or nearly so: its Kane energy 2|p|²/m is under 0.01 eV. The first transition at that point whose mean Kane energy is 1 eV or more lies 0.72 eV higher.", "Direct absorption that is under 1 per μm, but can still matter in a thick piece, begins at the least direct gap of 4.62 eV.", "Some polarisation reaches 1 per μm at 5.29 eV, and at 5.61 eV all of them do, a spread of 0.32 eV. The first polarisation lies at 19° from a and the last along b, 90° apart.", "Up to 12 eV, the mean ε₂, smoothed, has a peak of 3.7 at 11.5 eV.", "The onsets share the error of HSE06's gap. In our tests on crystals other than halides to which it gave 4 to 6 eV, HSE06 missed 14 measured band gaps by 0.4 eV on average, nearly always too narrow, and 28 edges of absorption by as much, either way."]}, "run_times": {"this_property": ["HSE06 single point with band energies (13 atoms, 48 k-points, bands at 1 k-point): 7.7 min on 16 vCPUs (AMD EPYC).", "r²SCAN single point with independent-particle optics, 2 runs (13 atoms, 120 k-points): 10 s (1 k-point for the optics, 20 empty bands) and 2.3 min (33 empty bands) on 4 vCPUs (AMD EPYC).", "Together these used 2.2 vCPU-hours."]}}